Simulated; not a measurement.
{"formula": "CuAu3Zn6", "space_group": "P2_1/m", "property": "electric field gradients and quadrupole couplings", "method": {"name": "r²SCAN", "program": "dft", "known_error": "These runs use's own PAW data, which differ from the ground state's."}, "notes": ["The gradients are for atoms at rest. Vzz is the tensor's principal value of largest size. A coupling is the size of eQVzz/h, for the isotope's tabulated quadrupole moment Q (Stone, IAEA, INDC(NDS)-0833, 2021). A site's number counts its element's sites in the structure's order.", "Spin–orbit coupling is left out, which can move the gradients at and beside Au. In our tests it moved some heavy elements' by next to nothing, and Bi's in Bi₂Se₃ by over half."], "caution": "Some of these results are doubtful; see the notes after them.", "values": {"sites": {"Cu": {"Vzz_1e21_V_per_m2": null}, "Au1": {"Vzz_1e21_V_per_m2": -6.25, "asymmetry": 0.64, "Vzz_axis": "towards a neighbouring Cu", "isotope": "197Au", "quadrupole_coupling_size_MHz": 82.7, "highest_NQR_line_MHz": 44.1}, "Au2": {"Vzz_1e21_V_per_m2": -3.28, "asymmetry": 0.93, "Vzz_axis": "at 17° to its shortest bond (to Zn)", "isotope": "197Au", "quadrupole_coupling_size_MHz": 43.3, "highest_NQR_line_MHz": 24.6}, "Au3": {"Vzz_1e21_V_per_m2": -5.76, "asymmetry": 0.83, "Vzz_axis": "along its bonds to Au and Cu", "isotope": "197Au", "quadrupole_coupling_size_MHz": 76.2, "highest_NQR_line_MHz": 42.2}, "Zn1": {"Vzz_1e21_V_per_m2": -1.29, "asymmetry": 0.6, "isotope": "67Zn", "quadrupole_coupling_size_MHz": 3.82, "highest_NQR_line_MHz": 1.08}, "Zn2": {"Vzz_1e21_V_per_m2": -1.25, "asymmetry": 0.01, "isotope": "67Zn", "quadrupole_coupling_size_MHz": 3.68, "highest_NQR_line_MHz": 1.1}, "Zn3": {"Vzz_1e21_V_per_m2": 1.06, "asymmetry": 0.69, "isotope": "67Zn", "quadrupole_coupling_size_MHz": 3.14, "highest_NQR_line_MHz": 0.874}, "Zn4": {"Vzz_1e21_V_per_m2": 1.96, "asymmetry": 0.68, "isotope": "67Zn", "quadrupole_coupling_size_MHz": 5.77, "highest_NQR_line_MHz": 1.61}, "Zn5": {"Vzz_1e21_V_per_m2": 1.93, "asymmetry": 0.84, "isotope": "67Zn", "quadrupole_coupling_size_MHz": 5.68, "highest_NQR_line_MHz": 1.54}, "Zn6": {"Vzz_1e21_V_per_m2": 2.45, "asymmetry": 0.03, "isotope": "67Zn", "quadrupole_coupling_size_MHz": 7.22, "highest_NQR_line_MHz": 2.17}}}, "structure": {"cell": {"a": 7.376, "b": 4.418, "c": 9.624, "beta": 109.99}, "sites": [["Cu", "2e", 0.1014, 0.25, 0.0651], ["Au", "2e", 0.3289, 0.25, 0.8794], ["Au", "2e", 0.7007, 0.25, 0.4784], ["Au", "2e", 0.917, 0.25, 0.2705], ["Zn", "2e", 0.1047, 0.25, 0.5709], ["Zn", "2e", 0.2985, 0.25, 0.3558], ["Zn", "2e", 0.4937, 0.25, 0.1732], ["Zn", "2e", 0.4999, 0.25, 0.6666], ["Zn", "2e", 0.7253, 0.25, 0.9697], ["Zn", "2e", 0.9125, 0.25, 0.7861]], "relaxed_in": "r²SCAN", "starting_structure": "a calculated one from the Alexandria database"}, "ground_state": {"method": "r²SCAN", "program": "dft", "energy_above_hull_meV_per_atom": 20, "magnetic_order": "none"}, "notes_on_the_results": {"notes": ["In 10²¹ V/m², Vzz comes out as −0.68 (asymmetry 0.54) at Cu. That isn't given as a value, since it changes much with the k-points.", "At Au1, a coarser mesh of k-points changes the gradient by 8%.", "At Au2, a coarser mesh of k-points changes the gradient by 17%.", "By Löwdin's projections in the DFT code, Au1's d orbitals hold 9.78 electrons, and dxy + dx²−y² − (dxz + dyz)/2 − dz² is +0.01, with z along the axis of Vzz; Au2's d orbitals hold 9.77 electrons, and dxy + dx²−y² − (dxz + dyz)/2 − dz² is 0.00, with z along the axis of Vzz; Au3's d orbitals hold 9.78 electrons, and dxy + dx²−y² − (dxz + dyz)/2 − dz² is 0.00, with z along the axis of Vzz. These counts move charge from anions to cations, so they compare only between sites with like neighbours, and to about 0.03 electron. A positive imbalance makes Vzz more positive, but uneven p orbitals, which aren't counted, often outweigh it.", "The gradient at Au1, Au2 and Au3 is less sure than the known error says. Those of linear gold(I) were 11 to 38% too small, and those of square-planar gold(III) up to 1.9 mm/s off, most of all where the measured one is near zero.", "At Zn1, Zn2, Zn3, Zn4, Zn5 and Zn6, a coarser mesh of k-points may change the gradient by up to a quarter, or by 0.04 × 10²¹ V/m² where it is small.", "Where the asymmetry is near 1, Vzz's sign and axis say little."]}, "run_times": {"this_property": ["r²SCAN single point with electric field gradients (20 atoms, 630 k-points): 68 s on 16 vCPUs (Intel Xeon).", "r²SCAN single point with electric field gradients on a coarser k-mesh as a check (20 atoms, 320 k-points): 56 s on 4 vCPUs (Intel Xeon).", "r²SCAN single point (20 atoms, 320 k-points): 35 s on 16 vCPUs (AMD EPYC).", "Together these used 31 vCPU-minutes."]}}